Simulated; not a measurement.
{"molecule": "Ta(NtBu)(NH2)3", "what": "How triamido(tert-butylimido)tantalum ionises, takes up an electron and breaks into ions, in the gas", "formula": "C4H15N4Ta", "ligands": {"NtBu": "tert-butylimido", "NH2": "amido"}, "about": "Each species is calculated as one molecule in vacuum, in its lowest form found. Molecules are chosen to fill series, and some have never been made.", "series": ["The ions of Ta(NtBu)X3, in the gas", "The ions of Ta(NtBu)(NH2)ₙ, in the gas", "Ions by the loss of NtBu from Ta(NtBu)X3, in the gas", "Ions by the loss of NtBu from Ta(NtBu)(NH2)ₙ, in the gas", "Ions by the loss of X from Ta(NtBu)X3, in the gas", "Ions by the loss of NH2 from Ta(NtBu)(NH2)ₙ, in the gas"], "method": {"program": "PySCF 2.15.1, with density fitting. Our own code converges most of its orbitals, by direct minimisation, moves the atoms, and does some of its sums in a faster order.", "structures": "Relaxed in ωB97X-D3(BJ) and def2-TZVP (def2-SVP on C and H past 12 atoms), with core potentials beyond Kr, and with diffuse s and p functions for an anion. Differences of its forces gave the harmonic vibrations. Hirshfeld's charges and spins rest on spherical, spin-restricted Hartree–Fock atoms in their ground configurations, with fractional fillings.", "search": "A neutral's shapes, conformers and spins were searched with the learned potential OrbMol-v2, and then with DFT. Each ion was relaxed in its likely spins, first in def2-SVP, from the neutral's structure, from forms that the potential proposed and, with up to 8 atoms, from stretched and bent ones. It's the lowest form that any start reached, even if its bonds changed. Other isomers weren't searched for, and may lie lower.", "energies": "Differences of single points on those structures, with all electrons and scalar relativity (X2C), in x2c-TZVPPall with diffuse s, p and d functions (on H, x2c-TZVPall with a diffuse s). Each electronic state is the lowest found in ωB97X-D3(BJ), and the other methods start from it. Open shells are unrestricted, and so is a singlet where that was found to lower it. The main method is ωB97M-V, whose VV10 term is added after convergence, and B2GP-PLYP is a double hybrid. Each species has the spin that is lowest in ωB97M-V, unless all three other functionals put another lower. PBE0, and r²SCAN more so, tend to spread a hole or an extra electron too widely, which makes such ions too stable. An anion counts only if it holds its electron, in ωB97M-V and at its own structure, since the energy of one that doesn't depends on the basis.", "shared_terms": "Every method's value includes the same spin–orbit shift, from two-component X2C with Boettger's screening, in a split-valence basis, with 30% exact and 70% non-collinear Slater exchange, whose spin part is scaled where a transition metal's spin would otherwise change. In tests that scaling itself lowered a state by up to 0.14 eV (2% of an ionisation energy), and which states had it isn't recorded. The shift can also miss much of a degenerate level's lowering, which matters most in small radicals of heavy metals. Adiabatic values and thresholds are for 0 K, with the same unscaled zero-point energies. Vertical ones have none. An affinity is positive where the anion lies below the neutral.", "neutrals_whose_search_was_refined_in_PBE0-D3(BJ)_in_dft": ["Ta(NtBu)(NH2)3", "Ta(NtBu)(NH2)2", "NH2"]}, "checks_against_measurements": ["On 24 measured vertical ionisation energies of transition metals' compounds (d⁰ and d¹⁰ halides and oxides, metallocenes and two carbonyls), ωB97M-V is off by a mean of 0.22 eV (2.3%), which passes the limit of 5% that was set beforehand, as do its trends. It had no case like this one, so this counts as unchecked.", "On 23 measured adiabatic ionisation energies of transition metals' compounds (small oxides, carbonyls, Cp compounds and three monofluorides), ωB97M-V is off by a mean of 0.22 eV (2.9%), which passes the limit of 5% that was set beforehand, as do its trends. It had no case like this one, so this counts as unchecked.", "On 36 measured adiabatic electron affinities of transition metals' compounds (mostly oxides and carbonyls, with only two halides), ωB97M-V is off by a mean of 0.20 eV (9.8%), which passes the limit of 12% that was set beforehand, as do its trends. It had no case like this one, so this counts as unchecked.", "On 14 measured vertical detachment energies (two thirds of them of metal halides' closed-shell anions), ωB97M-V is off by a mean of 0.13 eV (2.7%), but that is too few to judge. It gave no value for 1 more. Its mean signed error is -2.0%, and its largest is 0.22 eV. Its differences between related molecules are 17% off, and 5 of the 5 that are clearly not zero have the right sign. The other methods' mean errors are PBE0-D3(BJ) 11.1% on 14, r²SCAN-D4 15.0% on 14, B2GP-PLYP-D3(BJ) 5.4% on 14, CCSD(T) 1.2% on 14.", "On 16 measured thresholds of dissociative ionisation (of halomethanes, three hydrides and three carbonyls), ωB97M-V is off by a mean of 0.25 eV (2.1%), which passes the limit of 3% that was set beforehand, as do its trends. It had no case like this one, so this counts as unchecked.", "Vertical affinities and the other thresholds have no check of their own."], "check_of_the_search": "120 of these molecules, of up to 25 atoms, were drawn at random and calculated again from other starts, with twice the search. Of 63 main-group ones, 59 kept their ionisation energies and adiabatic affinity within 0.05 eV (about 0.5% of an ionisation energy), and in 1 a value changed by over 0.2 eV or only one search found the ion. Of 57 with a transition metal, 54 kept their ionisation energies and adiabatic affinity within 0.05 eV (about 0.5% of an ionisation energy), and in none a value changed by over 0.2 eV or only one search found the ion.", "check_in_a_second_code": "Psi4 1.11 repeated ωB97M-V's single points for 56 small molecules drawn at random, from its own first guess and with no search for the electronic state. Of 99 adiabatic ionisation energies and affinities, 88 agree within 0.02 eV (about 0.2% of an ionisation energy, or 1% of an affinity), and 9 differ by over 0.1 eV. In 8 of those Psi4's total energies are the higher, as they would be if it stopped in a higher state. The median difference is 0.3 meV. ", "doubts": ["Some of these results are doubtful; see the notes after them."], "ionisation": {"vertical_ionisation_energy": {"eV": {"ωB97M-V": 8.44, "PBE0-D3(BJ)": 8.23, "r²SCAN-D4": 7.99, "B2GP-PLYP-D3(BJ)": 8.62}, "agreement": "They agree on its sign, and span 0.63 eV (7% of ωB97M-V's).", "of_which_eV": {"spin–orbit": 0.0}}, "adiabatic_ionisation_energy": {"eV": {"ωB97M-V": 7.68, "PBE0-D3(BJ)": 7.48, "r²SCAN-D4": 7.35, "B2GP-PLYP-D3(BJ)": 7.83}, "agreement": "They agree on its sign, and span 0.48 eV (6% of ωB97M-V's).", "of_which_eV": {"zero-point": -0.01, "spin–orbit": 0.0}}, "the_ion's_relaxation_from_the_neutral's_structure_in_ωB97M-V_eV": -0.76, "the_orbital_that_is_emptied_in_ωB97M-V": {"percent_on": {"N 2p": 65, "Ta 5d": 18, "C 2p": 10}, "rms_radius_Å": 1.7, "without_that_electron_it_is_a": "doublet"}}, "attachment": {"adiabatic_electron_affinity": {"eV": {"ωB97M-V": -0.34, "PBE0-D3(BJ)": -0.39, "r²SCAN-D4": -0.36, "B2GP-PLYP-D3(BJ)": -0.48}, "agreement": "They agree on its sign, and span 0.14 eV (41% of ωB97M-V's).", "of_which_eV": {"zero-point": 0.07, "spin–orbit": -0.03}}, "anion's_vertical_detachment_energy": {"eV": {"ωB97M-V": 0.64, "PBE0-D3(BJ)": 0.64, "r²SCAN-D4": 0.64, "B2GP-PLYP-D3(BJ)": 0.49}, "agreement": "They agree on its sign, and span 0.15 eV (23% of ωB97M-V's).", "of_which_eV": {"spin–orbit": 0.01}}, "the_extra_electron's_orbital_in_the_relaxed_anion_in_ωB97M-V": {"percent_on": {"Ta 5d": 68, "Ta 6s": 13, "H 1s": 8, "beyond the free atoms' filled and partly filled shells": 5}, "rms_radius_Å": 1.9, "without_that_electron_it_is_a": "singlet"}, "notes": ["At the neutral's structure, Ta(NtBu)(NH2)3⁻ isn't bound in these calculations, so no vertical affinity is given.", "In ωB97M-V the anion lies above the neutral and a free electron, so it's at best metastable."]}, "breaking": {"a_threshold_is": "The least energy that an electron has to bring, for two parts at rest in their lowest forms. An ion can appear later than that, since no barrier or rate of breaking is calculated, and attachment happens only at the molecule's resonances, which aren't calculated either. A negative threshold means that the step gives out energy. To break a bond into neutrals or an ion pair, an electron usually has to excite the molecule first, which can take several eV more than the energy given. Only the breaks that are listed were calculated, and another, such as one within a ligand or the loss of H2 or HX, may need less.", "breaks": [{"parts": [{"species": "Ta(NH2)3", "name": "triamidotantalum", "spins": {"Ta(NH2)3": "singlet", "Ta(NH2)3⁺": "doublet", "Ta(NH2)3⁻": "doublet"}, "in_ωB97M-V_eV": {"adiabatic ionisation energy": 5.64, "adiabatic electron affinity": -0.11}}, {"species": "NtBu", "name": "tert-butylnitrene", "spins": {"NtBu": "triplet", "NtBu⁺": "doublet", "NtBu⁻": "doublet"}, "in_ωB97M-V_eV": {"adiabatic ionisation energy, to NtBu⁺ (rearranged)": 6.0, "adiabatic electron affinity": 0.28}, "notes": ["NtBu⁺ has 1 stretched or broken C–C bond (2.60 Å) and 1 new C–N contact at a bonding distance (1.42 Å)."]}], "thresholds": [{"bond dissociation energy at 0 K": "Ta(NtBu)(NH2)3 → Ta(NH2)3 + NtBu", "eV": {"ωB97M-V": 6.05, "PBE0-D3(BJ)": 6.11, "r²SCAN-D4": 6.14, "B2GP-PLYP-D3(BJ)": 6.41}, "agreement": "They agree on its sign, and span 0.36 eV (6% of ωB97M-V's).", "of_which_eV": {"zero-point": -0.16, "spin–orbit": -0.01}}, {"dissociative ionisation": "e⁻ + Ta(NtBu)(NH2)3 → Ta(NH2)3⁺ + NtBu + 2 e⁻", "eV": {"ωB97M-V": 11.69, "PBE0-D3(BJ)": 11.54, "r²SCAN-D4": 11.47, "B2GP-PLYP-D3(BJ)": 11.99}, "agreement": "They agree on its sign, and span 0.52 eV (4% of ωB97M-V's).", "of_which_eV": {"zero-point": -0.07, "spin–orbit": 0.03}, "dissociation_energy_of_Ta(NtBu)(NH2)3⁺_into_these_in_ωB97M-V_eV": 4.01}, {"dissociative ionisation": "e⁻ + Ta(NtBu)(NH2)3 → Ta(NH2)3 + NtBu⁺ (rearranged) + 2 e⁻", "eV": {"ωB97M-V": 12.05, "PBE0-D3(BJ)": 12.03, "r²SCAN-D4": 12.04, "B2GP-PLYP-D3(BJ)": 12.41}, "agreement": "They agree on its sign, and span 0.38 eV (3% of ωB97M-V's).", "of_which_eV": {"zero-point": -0.16, "spin–orbit": -0.01}, "dissociation_energy_of_Ta(NtBu)(NH2)3⁺_into_these_in_ωB97M-V_eV": 4.37}, {"dissociative attachment": "e⁻ + Ta(NtBu)(NH2)3 → Ta(NH2)3⁻ + NtBu", "eV": {"ωB97M-V": 6.16, "PBE0-D3(BJ)": 6.07, "r²SCAN-D4": 6.09, "B2GP-PLYP-D3(BJ)": 6.6}, "agreement": "They agree on its sign, and span 0.53 eV (9% of ωB97M-V's).", "of_which_eV": {"zero-point": -0.18, "spin–orbit": 0.03}, "dissociation_energy_of_Ta(NtBu)(NH2)3⁻_into_these_in_ωB97M-V_eV": 5.81}, {"dissociative attachment": "e⁻ + Ta(NtBu)(NH2)3 → Ta(NH2)3 + NtBu⁻", "eV": {"ωB97M-V": 5.77, "PBE0-D3(BJ)": 5.9, "r²SCAN-D4": 5.85, "B2GP-PLYP-D3(BJ)": 6.17}, "agreement": "They agree on its sign, and span 0.40 eV (7% of ωB97M-V's).", "of_which_eV": {"zero-point": -0.24, "spin–orbit": -0.01}, "dissociation_energy_of_Ta(NtBu)(NH2)3⁻_into_these_in_ωB97M-V_eV": 5.43}, {"ion pair": "e⁻ + Ta(NtBu)(NH2)3 → Ta(NH2)3⁺ + NtBu⁻ + e⁻", "eV": {"ωB97M-V": 11.41, "PBE0-D3(BJ)": 11.34, "r²SCAN-D4": 11.18, "B2GP-PLYP-D3(BJ)": 11.74}, "agreement": "They agree on its sign, and span 0.56 eV (5% of ωB97M-V's).", "of_which_eV": {"zero-point": -0.16, "spin–orbit": 0.03}}]}, {"parts": [{"species": "Ta(NtBu)(NH2)2", "name": "diamido(tert-butylimido)tantalum", "spins": {"Ta(NtBu)(NH2)2": "doublet", "Ta(NtBu)(NH2)2⁺": "singlet", "Ta(NtBu)(NH2)2⁻": "singlet"}, "in_ωB97M-V_eV": {"adiabatic ionisation energy": 6.34, "adiabatic electron affinity": 0.53}}, {"species": "NH2", "name": "amino radical", "spins": {"NH2": "doublet", "NH2⁺": "triplet", "NH2⁻": "singlet"}, "in_ωB97M-V_eV": {"adiabatic ionisation energy": 11.11, "adiabatic electron affinity": 0.67}}], "thresholds": [{"bond dissociation energy at 0 K": "Ta(NtBu)(NH2)3 → Ta(NtBu)(NH2)2 + NH2", "eV": {"ωB97M-V": 4.43, "PBE0-D3(BJ)": 4.34, "r²SCAN-D4": 4.27, "B2GP-PLYP-D3(BJ)": 4.47}, "agreement": "They agree on its sign, and span 0.20 eV (5% of ωB97M-V's).", "of_which_eV": {"zero-point": -0.17, "spin–orbit": 0.03}}, {"dissociative ionisation": "e⁻ + Ta(NtBu)(NH2)3 → Ta(NtBu)(NH2)2⁺ + NH2 + 2 e⁻", "eV": {"ωB97M-V": 10.77, "PBE0-D3(BJ)": 10.56, "r²SCAN-D4": 10.51, "B2GP-PLYP-D3(BJ)": 10.61}, "agreement": "They agree on its sign, and span 0.26 eV (2% of ωB97M-V's).", "of_which_eV": {"zero-point": -0.09, "spin–orbit": 0.0}, "dissociation_energy_of_Ta(NtBu)(NH2)3⁺_into_these_in_ωB97M-V_eV": 3.09}, {"dissociative ionisation": "e⁻ + Ta(NtBu)(NH2)3 → Ta(NtBu)(NH2)2 + NH2⁺ + 2 e⁻", "eV": {"ωB97M-V": 15.54, "PBE0-D3(BJ)": 15.43, "r²SCAN-D4": 15.35, "B2GP-PLYP-D3(BJ)": 15.55}, "agreement": "They agree on its sign, and span 0.20 eV (1% of ωB97M-V's).", "of_which_eV": {"zero-point": -0.23, "spin–orbit": 0.03}, "dissociation_energy_of_Ta(NtBu)(NH2)3⁺_into_these_in_ωB97M-V_eV": 7.86}, {"dissociative attachment": "e⁻ + Ta(NtBu)(NH2)3 → Ta(NtBu)(NH2)2⁻ + NH2", "eV": {"ωB97M-V": 3.9, "PBE0-D3(BJ)": 3.89, "r²SCAN-D4": 3.86, "B2GP-PLYP-D3(BJ)": 3.87}, "agreement": "They agree on its sign, and span 0.04 eV (1% of ωB97M-V's).", "of_which_eV": {"zero-point": -0.25, "spin–orbit": 0.03}, "dissociation_energy_of_Ta(NtBu)(NH2)3⁻_into_these_in_ωB97M-V_eV": 3.56}, {"dissociative attachment": "e⁻ + Ta(NtBu)(NH2)3 → Ta(NtBu)(NH2)2 + NH2⁻", "eV": {"ωB97M-V": 3.76, "PBE0-D3(BJ)": 3.8, "r²SCAN-D4": 3.74, "B2GP-PLYP-D3(BJ)": 3.82}, "agreement": "They agree on its sign, and span 0.08 eV (2% of ωB97M-V's).", "of_which_eV": {"zero-point": -0.18, "spin–orbit": 0.03}, "dissociation_energy_of_Ta(NtBu)(NH2)3⁻_into_these_in_ωB97M-V_eV": 3.42}, {"ion pair": "e⁻ + Ta(NtBu)(NH2)3 → Ta(NtBu)(NH2)2⁺ + NH2⁻ + e⁻", "eV": {"ωB97M-V": 10.1, "PBE0-D3(BJ)": 10.02, "r²SCAN-D4": 9.98, "B2GP-PLYP-D3(BJ)": 9.96}, "agreement": "They agree on its sign, and span 0.14 eV (1% of ωB97M-V's).", "of_which_eV": {"zero-point": -0.1, "spin–orbit": 0.0}}]}], "notes": ["In ωB97M-V the lowest dissociative ionisation here is e⁻ + Ta(NtBu)(NH2)3 → Ta(NtBu)(NH2)2⁺ + NH2 + 2 e⁻, at 10.77 eV. It's the lowest in the other methods too.", "In ωB97M-V the lowest dissociative attachment here is e⁻ + Ta(NtBu)(NH2)3 → Ta(NtBu)(NH2)2 + NH2⁻, at 3.76 eV. It's the lowest in the other methods too."]}, "structures": [{"species": "Ta(NtBu)(NH2)3", "spin": "singlet", "in_ωB97X-D3(BJ)": {"parts": [{"part": "Ta", "count": 1, "Hirshfeld_charge_e": 0.71}, {"part": "NtBu", "count": 1, "distances_Å": {"Ta–N": 1.764}, "Hirshfeld_charge_e": -0.28}, {"part": "NH2", "count": 3, "distances_Å": {"Ta–N": 2.006}, "Hirshfeld_charge_e": -0.14}], "angles_degrees": {"N–Ta–N": [108, 111]}, "zero_point_energy_eV": 5.491, "atoms_Å": "Ta 0.000 0.000 0.000; C 2.123 -1.585 -2.961; C 2.292 -0.246 -2.227; C 3.663 -0.194 -1.537; C 2.156 0.919 -3.218; N 1.262 -0.130 -1.226; H 2.891 -1.709 -3.742; H 1.130 -1.635 -3.436; H 2.209 -2.422 -2.251; H 4.480 -0.286 -2.272; H 3.754 -1.014 -0.808; H 3.783 0.760 -1.000; H 2.252 1.880 -2.690; H 1.169 0.890 -3.706; H 2.933 0.869 -3.998; N -1.182 -1.613 -0.150; H -0.975 -2.447 -0.680; H -2.141 -1.647 0.170; N -1.039 1.680 -0.350; H -0.987 2.240 -1.188; H -1.576 2.172 0.352; N 0.887 0.069 1.798; H 0.434 -0.188 2.665; H 1.873 0.211 1.962"}}, {"species": "Ta(NtBu)(NH2)3⁺", "spin": "doublet", "⟨S²⟩_in_ωB97M-V": 0.76, "starts_relaxed": {"by the learned potential": 40, "by DFT": 3}, "in_ωB97X-D3(BJ)": {"parts": [{"part": "Ta", "count": 1, "Hirshfeld_charge_e": 0.88, "Hirshfeld_spin": 0.04}, {"part": "NtBu", "count": 1, "distances_Å": {"Ta–N": 1.888}, "Hirshfeld_charge_e": 0.12, "Hirshfeld_spin": 0.84}, {"part": "NH2", "count": 1, "distances_Å": {"Ta–N": 1.956}, "Hirshfeld_charge_e": 0.01, "Hirshfeld_spin": 0.09}, {"part": "NH2", "count": 1, "distances_Å": {"Ta–N": 1.942}, "Hirshfeld_charge_e": 0.0, "Hirshfeld_spin": 0.0}, {"part": "NH2", "count": 1, "distances_Å": {"Ta–N": 1.95}, "Hirshfeld_charge_e": 0.0, "Hirshfeld_spin": 0.04}], "angles_degrees": {"N–Ta–N": [106, 108, 109, 110, 111, 112]}, "zero_point_energy_eV": 5.485, "atoms_Å": "Ta 0.000 0.000 0.000; C 1.798 -1.420 -3.180; C 2.306 -0.220 -2.329; C 3.580 -0.616 -1.565; C 2.533 1.008 -3.222; N 1.249 0.026 -1.416; H 2.582 -1.664 -3.913; H 0.878 -1.158 -3.721; H 1.614 -2.302 -2.550; H 4.390 -0.837 -2.276; H 3.405 -1.512 -0.950; H 3.912 0.207 -0.914; H 2.858 1.870 -2.620; H 1.610 1.277 -3.757; H 3.316 0.792 -3.964; N -0.873 -1.750 0.015; H -0.631 -2.549 0.591; H -1.709 -1.961 -0.522; N -1.305 1.382 -0.397; H -1.288 2.054 -1.154; H -2.155 1.491 0.150; N 0.926 0.384 1.673; H 1.729 -0.142 2.003; H 0.727 1.139 2.319"}}, {"species": "Ta(NtBu)(NH2)3⁻", "spin": "doublet", "⟨S²⟩_in_ωB97M-V": 0.75, "starts_relaxed": {"by the learned potential": 40, "by DFT": 3}, "in_ωB97X-D3(BJ)": {"parts": [{"part": "Ta", "count": 1, "Hirshfeld_charge_e": 0.45, "Hirshfeld_spin": 0.79}, {"part": "NtBu", "count": 1, "distances_Å": {"Ta–N": 1.824}, "Hirshfeld_charge_e": -0.58, "Hirshfeld_spin": 0.03}, {"part": "NH2", "count": 2, "distances_Å": {"Ta–N": 2.077}, "Hirshfeld_charge_e": -0.31, "Hirshfeld_spin": 0.08}, {"part": "NH2", "count": 1, "distances_Å": {"Ta–N": 2.049}, "Hirshfeld_charge_e": -0.25, "Hirshfeld_spin": 0.02}], "angles_degrees": {"N–Ta–N": [82, 108, 115, 116, 117]}, "zero_point_energy_eV": 5.42, "atoms_Å": "Ta 0.000 0.000 0.000; C 1.884 -1.512 -3.065; C 2.228 -0.217 -2.304; C 3.724 -0.236 -1.930; C 1.956 0.992 -3.222; N 1.435 -0.120 -1.120; H 2.480 -1.625 -3.991; H 0.813 -1.512 -3.326; H 2.068 -2.382 -2.414; H 4.374 -0.310 -2.822; H 3.929 -1.092 -1.268; H 3.980 0.685 -1.380; H 2.190 1.925 -2.684; H 0.886 1.020 -3.485; H 2.555 0.954 -4.151; N -1.571 -1.315 -0.342; H -1.476 -2.314 -0.460; H -2.479 -1.032 -0.704; N -1.447 1.412 -0.472; H -1.263 2.384 -0.679; H -2.376 1.180 -0.815; N 0.697 0.062 1.926; H 1.675 0.028 2.171; H 0.135 0.130 2.762"}}], "notes_on_the_results": {"doubts": ["In the reference determinant of B2GP-PLYP-D3(BJ), Ta(NH2)3⁻ is a mixture of spins (⟨S²⟩ is 1.43, against 0.75 for a pure doublet), which makes B2GP-PLYP-D3(BJ) less sure."]}, "run_times": ["ωB97X-D3(BJ) relaxations of a neutral species, with its vibrations, and its single points in four functionals and with spin–orbit coupling, and its ions at that structure, its Hartree–Fock orbitals and its dipole in small fields, in PySCF (24 atoms): 1,242 s on 16 vCPUs (AMD EPYC).", "search over the ions' shapes, conformers and spins, with the learned potential OrbMol-v2, 5 runs (3 to 24 atoms): 16 to 167 s each on 4 vCPUs (AMD EPYC).", "ωB97X-D3(BJ) relaxations of a cation, with its vibrations, and its single points in four functionals and with spin–orbit coupling, in PySCF (24 atoms): 2,080 s on 16 vCPUs (AMD EPYC).", "ωB97X-D3(BJ) relaxations of an anion, with its vibrations, and its single points in four functionals and with spin–orbit coupling, in PySCF (24 atoms): 2,901 s on 16 vCPUs (AMD EPYC).", "search over shapes, conformers and spins, with the learned potential OrbMol-v2, 2 runs (10 to 14 atoms): 24 to 41 s each on 4 vCPUs (AMD EPYC).", "ωB97X-D3(BJ) relaxations of a neutral species, with its vibrations, and its single points in four functionals and with spin–orbit coupling, and its ions at that structure, its Hartree–Fock orbitals and its dipole in small fields, in PySCF, 3 runs (3 to 14 atoms): 36 to 1,066 s each on 4 vCPUs (AMD EPYC).", "ωB97X-D3(BJ) relaxations of a cation, with its vibrations, and its single points in four functionals and with spin–orbit coupling, in PySCF, 3 runs (3 to 14 atoms): 22 to 743 s each on 4 vCPUs (AMD EPYC).", "ωB97X-D3(BJ) relaxations of an anion, with its vibrations, and its single points in four functionals and with spin–orbit coupling, in PySCF, 3 runs (3 to 14 atoms): 26 to 1,378 s each on 4 vCPUs (AMD EPYC).", "ωB97X-D3(BJ) relaxations of a neutral species, with its vibrations, and its single points in four functionals and with spin–orbit coupling, and its ions at that structure, its Hartree–Fock orbitals and its dipole in small fields, in PySCF (21 atoms): 1,984 s on 8 vCPUs (AMD EPYC).", "ωB97X-D3(BJ) relaxations of a cation, with its vibrations, and its single points in four functionals and with spin–orbit coupling, in PySCF (21 atoms): 1,963 s on 8 vCPUs (AMD EPYC).", "ωB97X-D3(BJ) relaxations of an anion, with its vibrations, and its single points in four functionals and with spin–orbit coupling, in PySCF (21 atoms): 3,034 s on 8 vCPUs (AMD EPYC)."]}